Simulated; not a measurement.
{"formula": "Na6SnO5", "space_group": "I4mm", "property": "refractive index and optical absorption", "method": {"name": "r²SCAN by independent particles, moved to HSE06's gap, without excitons, local fields, phonons or spin–orbit coupling", "program": "dft", "known_error": "In our tests on 54 crystals with direct gaps over 1.2 eV, it missed the refractive index measured below the gap by 3% on average, while Abbe numbers were about a quarter too high, and absorption near the edge was often only half the measured."}, "notes": ["The onsets share the error of HSE06's gap. In our tests on 31 oxides and halides of Zn, Cd, Ga, In, Ge, Sn or Sb, HSE06's gap was nearly always narrower than the measured one, by 0.55 eV on average.", "The remaining notes are on the crystal's structure and ground state.", "The gap of an oxide of Zn, Cd, In or tetravalent Sn in r²SCAN is often half the real one."], "values": {"refractive_index_at_long_wavelengths": 1.68, "electronic_permittivity": 2.84, "refractive_index_at_589_nm": 1.72, "refractive_index_at_589_nm_by_polarisation": {"across c": 1.73, "along c": 1.71}, "birefringence_at_long_wavelengths": 0.019, "birefringence_at_589_nm": 0.022, "abbe_number": 24, "onset_of_direct_absorption_at_1_per_μm_eV": 4.01, "onset_above_band_gap_eV": 0.57, "onset_of_direct_absorption_at_10_per_μm_eV": 4.45, "direct_absorption_at_589_nm_per_μm": 0, "efficiency_of_an_ideal_solar_cell_0.5_μm_thick_by_direct_absorption_percent": 0.0}, "structure": {"cell": {"a": 7.58, "c": 5.452}, "sites": [["Na", "4b", 0, 0.5, 0], ["Na", "8c", 0.1988, 0.1988, 0.1088], ["Sn", "2a", 0, 0, 0.6665], ["O", "2a", 0, 0, 0.2992], ["O", "8d", 0.2648, 0, 0.7621]], "relaxed_in": "r²SCAN", "starting_structure": "a calculated one, made by putting other elements into a structure from the Materials Project or the Crystallography Open Database and relaxing it with the learned potential PET-OMat"}, "ground_state": {"method": "r²SCAN", "program": "dft", "energy_above_hull_meV_per_atom": 10, "magnetic_order": "none"}, "notes_on_the_results": {"notes": ["Every transition is moved up by 0.99 eV, which makes the least direct gap 3.44 eV, as in HSE06. That is also its band gap.", "The transition across r²SCAN's least direct gap, at Γ, is forbidden or nearly so: its Kane energy 2|p|²/m is under 0.01 eV. The first transition at that point whose mean Kane energy is 1 eV or more lies 0.56 eV higher.", "Direct absorption that is under 1 per μm, but can still matter in a thick piece, begins at the least direct gap of 3.44 eV.", "The polarisations' onsets lie close together: their spread, from where one reaches 1 per μm to where all do, is 0.08 eV.", "Up to 10 eV, the mean ε₂, smoothed by 0.1 eV, has peaks of 2.0 at 6.6 eV and 2.5 at 8.5 eV."]}, "run_times": {"this_property": ["HSE06 single point with band energies (12 atoms, 81 k-points, bands at 4 k-points): 36 s on 16 vCPUs (Intel Xeon).", "r²SCAN single point with independent-particle optics (12 atoms, 5×5×5 k-mesh, 84 bands, k·p interpolation between the k-points): 19 s on 4 vCPUs (AMD EPYC).", "r²SCAN single point with independent-particle optics (12 atoms, 5×5×5 k-mesh, 1 k-point for the optics, 18 empty bands): 14 s on 4 vCPUs (Intel Xeon).", "Together these used 12 vCPU-minutes."]}}